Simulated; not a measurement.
{"formula": "Y6Ir2Te3Se", "space_group": "C2/m", "property": "Mössbauer parameters", "of": {"nucleus": "193Ir"}, "method": {"name": "r²SCAN+rVV10", "program": "dft", "known_error": "These runs use's own PAW data, which differ from the ground state's."}, "notes": ["Spin–orbit coupling is left out, which can move the gradients at and beside Ir and Te. In our tests it moved some heavy elements' by next to nothing, and Bi's in Bi₂Se₃ by over half."], "structure": {"cell": {"a": 18.706, "b": 4.143, "c": 8.604, "beta": 106.21}, "sites": [["Y", "4i", 0.1683, 0, 0.6319], ["Y", "4i", 0.1746, 0, 0.0674], ["Y", "4i", 0.4816, 0, 0.252], ["Ir", "4i", 0.3306, 0, 0.1547], ["Te", "2a", 0, 0, 0], ["Te", "4i", 0.3409, 0, 0.6535], ["Se", "2c", 0, 0, 0.5]], "relaxed_in": "r²SCAN+rVV10", "starting_structure": "a calculated one from the Alexandria database"}, "values": {"sites": {"Ir": {"isomer_shift_mm_per_s": 3.31, "quadrupole_splitting_mm_per_s": 1.84, "Vzz_1e21_V_per_m2": 11.3, "asymmetry": 0.61, "Vzz_axis": "at 56° to its shortest bond (to Y)"}}}, "ground_state": {"method": "r²SCAN+rVV10", "program": "dft", "energy_above_hull_meV_per_atom": 21, "magnetic_order": "none"}, "notes_on_the_results": {"notes": ["The parameters are for atoms at rest. Velocities are for the γ ray of 73 keV. The splitting has the sign of eQVzz, for the ground level's tabulated quadrupole moment Q of +751 mb (Stone, IAEA, INDC(NDS)-0833, 2021).", "By Löwdin's projections in the DFT code, Ir's d orbitals hold 8.23 electrons, and dxy + dx²−y² − (dxz + dyz)/2 − dz² is −0.04, with z along the axis of Vzz. These counts move charge from anions to cations, so they compare only between sites with like neighbours, and to about 0.03 electron. A positive imbalance makes Vzz more positive, but uneven p orbitals, which aren't counted, often outweigh it.", "The isomer shift is against Ir metal, from the density at the nucleus by a straight line that is fitted to the measured shifts of 7 sites. So few sites make the known error itself unsure, and five of them are complex ions, which we calculated in salts of our own choice.", "The remaining notes are on the crystal's structure and ground state.", "Spin–orbit coupling takes the ground state's density of states at the Fermi level from 0.33 to 0.26 per eV per atom."]}, "run_times": {"this_property": ["r²SCAN+rVV10 single point with electric field gradients (12 atoms, 600 k-points): 4.3 min on 4 vCPUs (Intel Xeon).", "r²SCAN+rVV10 single point with electric field gradients on a coarser k-mesh as a check (12 atoms, 288 k-points): 1.9 min on 4 vCPUs (Intel Xeon).", "r²SCAN+rVV10 single point (12 atoms, 288 k-points): 36 s on 16 vCPUs (AMD EPYC).", "Together these used 34 vCPU-minutes."]}}